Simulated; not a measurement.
{"formula": "SnSeS", "space_group": "P6_3mc", "property": "refractive index and optical absorption", "method": {"name": "r²SCAN+rVV10 by independent particles, moved to HSE06's gap, without excitons, local fields, phonons or spin–orbit coupling", "program": "dft", "known_error": "In our tests on 54 crystals with direct gaps over 1.2 eV, it missed the refractive index measured below the gap by 3% on average, while Abbe numbers were about a quarter too high, and absorption near the edge was often only half the measured."}, "notes": ["Local fields would lower the index and the absorption most for light polarised perpendicular to its layers. In our tests on four layered semiconductors, that index less the one within the layers was 0.2 to 0.6 too high, so a large birefringence may be half the real one, and a small one many times too small or of the wrong sign.", "The onsets share the error of HSE06's gap. In our tests on 150 semiconductors to which it gave 1 to 4 eV, HSE06 missed the measured gap by 0.3 eV on average, and was up to about 1 eV too narrow in ionic ones.", "The remaining notes are on the crystal's structure and ground state.", "With spin–orbit coupling a gap in r²SCAN+rVV10 is usually too narrow, so it needn't be nearer the real one than the gap without."], "caution": "Some of these results are doubtful; see the notes after them.", "structure": {"cell": {"a": 3.743, "c": 12.249}, "sites": [["Sn", "2b", "1/3", "2/3", 0], ["Se", "2b", "1/3", "2/3", 0.3701], ["S", "2a", 0, 0, 0.1184]], "relaxed_in": "r²SCAN+rVV10", "starting_structure": "a calculated one from the Open Quantum Materials Database"}, "values": {"refractive_index_at_long_wavelengths": 2.83, "electronic_permittivity": 7.99, "refractive_index_at_589_nm": 3.22, "refractive_index_at_589_nm_by_polarisation": {"across c": 3.24, "along c": 3.16}, "birefringence_at_long_wavelengths": 0.123, "birefringence_at_589_nm": 0.082, "abbe_number": null, "onset_of_direct_absorption_at_1_per_μm_eV": 2.18, "onset_above_band_gap_eV": 0.74, "onset_of_direct_absorption_at_10_per_μm_eV": 2.56, "direct_absorption_at_589_nm_per_μm": 0.68, "efficiency_of_an_ideal_solar_cell_0.5_μm_thick_by_direct_absorption_percent": 13.3}, "ground_state": {"method": "r²SCAN+rVV10", "program": "dft", "energy_above_hull_meV_per_atom": 15, "magnetic_order": "none"}, "notes_on_the_results": {"notes": ["Every transition is moved up by 0.45 eV, which makes the least direct gap 1.79 eV, as in HSE06. The band gap in HSE06 is 1.44 eV, and without phonons nothing is absorbed between the two.", "The transition across r²SCAN+rVV10's least direct gap, at M, is forbidden or nearly so: its Kane energy 2|p|²/m is under 0.01 eV. The first transition at that point whose mean Kane energy is 1 eV or more lies 2.23 eV higher.", "Direct absorption that is under 1 per μm, but can still matter in a thick piece, begins at the least direct gap of 1.79 eV.", "The polarisations' onsets lie close together: their spread, from where one reaches 1 per μm to where all do, is 0.07 eV.", "Up to 9 eV, the mean ε₂, smoothed by 0.1 eV, has peaks of 5.3 at 3.4 eV, 15 at 4.7 eV and 13 at 6.1 eV.", "Light of 589 nm lies above the direct gap, so the index there is the real part of a complex one, which we haven't tested and which can change fast with the wavelength. The mean index rises by 0.3256 from 656 to 486 nm, for an Abbe number of 6.8, which doesn't count, since the crystal absorbs at or near those wavelengths.", "Sunlight (AM1.5G) offers 31.1 mA/cm² above the band gap of 1.44 eV, of which a film 500 nm thick on a mirror, with no reflection at its front, absorbs 12.8 by direct transitions. With only the radiative loss of a perfect absorber with that gap, a film's efficiency would be 13.3%. With so indirect a gap a real film also absorbs with a phonon's help, as silicon does, and could be far more efficient.", "Spin–orbit coupling, which is left out, narrows the band gap by 0.12 eV, but hardly changes the least direct one.", "The remaining notes are on the crystal's structure and ground state.", "Another structure of this formula, one from OQMD in space group Pmn2_1, lies 10 meV per atom below the crystal.", "At its size, the gap in r²SCAN+rVV10 is typically 20 to 40% too narrow, by our tests, and can be under half the real one."]}, "run_times": {"this_property": ["HSE06 single point with band energies (6 atoms, 147 k-points, bands at 5 k-points): 31 s on 16 vCPUs (Intel Xeon).", "r²SCAN+rVV10 single point with independent-particle optics (6 atoms, 192 k-points, 64 bands, k·p interpolation between the k-points): 17 s on 4 vCPUs (AMD EPYC).", "r²SCAN+rVV10 single point with independent-particle optics (6 atoms, 192 k-points, 1 k-point for the optics, 10 empty bands): 10 s on 4 vCPUs (AMD EPYC).", "Together these used 10 vCPU-minutes."]}}